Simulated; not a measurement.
{"series": "Capture at the levels of Li_Zn–F_i in crystalline InGaZnO₄, with Ga and Zn ordered in rows", "what_changes": "the charge", "about": "These values are gathered from the members' own records, and the series may have further members that aren't given here. A pair of members is compared in the methods that have both. The methods disagree on it if two put it in opposite orders, each by more than any stated margin, and it's otherwise too close to tell if one is within that margin. Signs are counted likewise. A percentage is null where the mean size is within the margin. Agreement between methods doesn't show that they're right.", "quantities": [{"quantity": "the level above the valence band, in eV", "methods_and_checks": ["DFT, in supercells of 120 to 224 sites, with the screened hybrid HSE06, r²SCAN with 1/ε∞ of exact exchange (DD-r²SCAN), the middle-range hybrid HISS and plain r²SCAN. Each has its own band edges and its own curves, along the line between the two charges' minima. A small v is a vacancy. HSE06's levels passed their lab check, missing 55 measured ones, mostly in Si, Ge and GaN, by 0.13 eV on average (10% of the gap), while HISS's and r²SCAN's failed it. HSE06's differences within a host missed by 0.14 eV, nearly their own mean size, its only three in oxides were about 0.4 eV too shallow, and no gate oxide or silicon nitride was checked."], "members": [{"member": "(+2/+1)", "note": "Its own record has further notes. The search for starts, in HSE06 or r²SCAN, met a state well under its own lowest Li_Zn–F_i(+2), at this charge or another, in which the host had rearranged further or another defect had formed. That state wasn't taken as a start.", "DD-r²SCAN": 0.66, "HISS": 0.53}, {"member": "(+1/0)", "note": "Its own record has further notes. The search for starts, in HSE06 or r²SCAN, met a state well under its own lowest Li_Zn–F_i(0), at this charge or another, in which the host had rearranged further or another defect had formed. That state wasn't taken as a start.", "HSE06": 0.3, "DD-r²SCAN": 0.86, "HISS": 0.72}, {"member": "(0/-1)", "note": "Its own record has further notes. The search for starts, in HSE06 or r²SCAN, met a state well under its own lowest Li_Zn–F_i(0), at this charge or another, in which the host had rearranged further or another defect had formed. That state wasn't taken as a start.", "HSE06": 0.96, "DD-r²SCAN": 1.55, "HISS": 1.39, "r²SCAN": 0.23}, {"member": "(-1/-2)", "note": "Its own record has further notes.", "HSE06": 1.53, "DD-r²SCAN": 2.15, "HISS": 2.02, "r²SCAN": 0.75}]}, {"quantity": "the mean of the two charges' relaxation energies, in eV", "methods_and_checks": ["DFT, in supercells of 120 to 224 sites, with the screened hybrid HSE06, r²SCAN with 1/ε∞ of exact exchange (DD-r²SCAN), the middle-range hybrid HISS and plain r²SCAN. Each has its own band edges and its own curves, along the line between the two charges' minima. A small v is a vacancy. These missed their lab check: 20 in HSE06, mostly in GaN, were too large by 0.17 eV on average (53% of their mean), as an offset and not a factor, though changes within a host were good to 28%."], "members": [{"member": "(+2/+1)", "note": "Its own record has further notes. HSE06's, DD-r²SCAN's and HISS's rest on an extended curve.", "HSE06": 1.03, "DD-r²SCAN": 1.27, "HISS": 1.42}, {"member": "(+1/0)", "note": "Its own record has further notes. HSE06's, DD-r²SCAN's and HISS's rest on an extended curve.", "HSE06": 1.05, "DD-r²SCAN": 1.27, "HISS": 1.41}, {"member": "(0/-1)", "note": "Its own record has further notes. HSE06's, DD-r²SCAN's and r²SCAN's rest on an extended curve.", "HSE06": 1.27, "DD-r²SCAN": 1.42, "HISS": 1.56, "r²SCAN": 0.65}, {"member": "(-1/-2)", "note": "Its own record has further notes. r²SCAN's rests on an extended curve.", "HSE06": 1.31, "DD-r²SCAN": 1.43, "HISS": 1.51, "r²SCAN": 0.82}], "agreement": {"margin": 0.03, "all methods": {"on_each_member's_sign": {"agree": 4, "disagree": 0}, "on_each_pair's_order": {"agree": 4}}, "DD-r²SCAN against HSE06": {"on_each_member's_sign": {"agree": 4, "disagree": 0}, "on_each_pair's_order": {"agree": 4, "disagree": 0}, "mean_difference": 0.182, "mean_absolute_difference_as_percent_of_the_mean_size": 15.7, "mean_absolute_difference_in_changes_between_members_as_percent_of_their_mean_size": 40.6}, "HISS against HSE06": {"on_each_member's_sign": {"agree": 4, "disagree": 0}, "on_each_pair's_order": {"agree": 4}, "mean_difference": 0.31, "mean_absolute_difference_as_percent_of_the_mean_size": 26.6, "mean_absolute_difference_in_changes_between_members_as_percent_of_their_mean_size": 60.4}, "r²SCAN against HSE06": {"on_each_member's_sign": {"disagree": 0}, "on_each_pair's_order": {"disagree": 0}, "mean_difference": -0.555, "mean_absolute_difference_as_percent_of_the_mean_size": 43.0, "mean_absolute_difference_in_changes_between_members_as_percent_of_their_mean_size": 325.0}}}, {"quantity": "the classical barrier to capturing an electron, in eV, where the level is in the gap and the curves give one under 2.5", "methods_and_checks": ["DFT, in supercells of 120 to 224 sites, with the screened hybrid HSE06, r²SCAN with 1/ε∞ of exact exchange (DD-r²SCAN), the middle-range hybrid HISS and plain r²SCAN. Each has its own band edges and its own curves, along the line between the two charges' minima. A small v is a vacancy. These missed their lab check: half of 16 in HSE06 were 0.12 to 2.3 eV where the measured activation energy is under 0.09, so a high one doesn't show that the real capture is slow."], "members": [{"member": "(+2/+1)", "note": "Its own record has further notes. HSE06's, DD-r²SCAN's and HISS's rest on an extended curve."}, {"member": "(+1/0)", "note": "Its own record has further notes. HSE06's, DD-r²SCAN's and HISS's rest on an extended curve."}, {"member": "(0/-1)", "note": "Its own record has further notes. HSE06's, DD-r²SCAN's and HISS's rest on an extended curve.", "HSE06": 0.05, "HISS": 0.09}, {"member": "(-1/-2)", "note": "Its own record has further notes.", "HSE06": 0.0, "DD-r²SCAN": 0.02, "HISS": 0.02, "r²SCAN": 0.0}]}, {"quantity": "the classical barrier to capturing a hole, in eV, where the level is in the gap and the curves give one under 2.5", "methods_and_checks": ["DFT, in supercells of 120 to 224 sites, with the screened hybrid HSE06, r²SCAN with 1/ε∞ of exact exchange (DD-r²SCAN), the middle-range hybrid HISS and plain r²SCAN. Each has its own band edges and its own curves, along the line between the two charges' minima. A small v is a vacancy. These missed their lab check: half of 16 in HSE06 were 0.12 to 2.3 eV where the measured activation energy is under 0.09, so a high one doesn't show that the real capture is slow."], "members": [{"member": "(+2/+1)", "note": "Its own record has further notes. DD-r²SCAN's rests on an extended curve.", "DD-r²SCAN": 0.05}, {"member": "(+1/0)", "note": "Its own record has further notes. HSE06's, DD-r²SCAN's and HISS's rest on an extended curve.", "DD-r²SCAN": 0.01, "HISS": 0.07}, {"member": "(0/-1)", "note": "Its own record has further notes. HSE06's, DD-r²SCAN's, HISS's and r²SCAN's rest on an extended curve.", "HSE06": 0.01, "DD-r²SCAN": 0.02, "HISS": 0.0, "r²SCAN": 0.08}, {"member": "(-1/-2)", "note": "Its own record has further notes. HSE06's, HISS's and r²SCAN's rest on an extended curve.", "r²SCAN": 0.02}]}]}